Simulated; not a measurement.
{"formula": "CaRh2O4", "space_group": "Pnma", "property": "Seebeck coefficient against doping and temperature", "of": {"carriers": "electrons"}, "method": {"name": "Boltzmann equation at a constant relaxation time, on r²SCAN's bands with spin–orbit coupling", "program": "The DFT code and BoltzTraP2 26.3.1", "known_error": "In our only tests with gaps over 1 eV in r²SCAN, on three oxides and TiCoSb, whose gaps reach 2.2 eV, it fell short of all 14 measured coefficients, typically by a third. Our checks add no k-points between the lines that a note describes, so a value can occasionally be off by several times what they show, above all where many bands cross near an edge, as in a supercell."}, "notes": ["Each mass is that of one parabolic band with as many electrons and the same conductivity or Seebeck coefficient. Those are of the electrons alone, and count the undoped crystal's own among them.", "The values without an axis are for grains of all orientations side by side.", "While one sign of carrier conducts, the coefficient depends on how the relaxation time changes with energy, and not on its length. The second set of values has scattering in proportion to the density of states, which in doped crystals missed measurements by more, nearly always falling short, and sometimes had the wrong sign.", "Doping only moves the Fermi level in the static crystal's bands, which is crude at 10²¹ per cm³. Phonon drag and polarons are left out, and whether the crystal can be so doped or so heated isn't calculated.", "The remaining notes are on the crystal's structure and ground state.", "In our tests on compounds of Rh, Ir, Pd, Pt or Au with oxygen or a halogen, the gap in r²SCAN was typically 30 to 50% narrower than HSE06's, which may itself be too wide."], "caution": "Some of these results are doubtful; see the notes after them.", "values": {"net_doping_per_cm3": [1e+18, 1e+19, 1e+20, 1e+21], "seebeck_coefficient_microvolt_per_K": {"300 K": [-504, -308, -135, -87], "600 K": [-649, -452, -268, -147], "900 K": [-699, -552, -360, -194]}, "seebeck_coefficient_with_scattering_by_density_of_states_microvolt_per_K": {"300 K": [-454, -259, -86, 45], "600 K": [-556, -359, -170, -13], "900 K": [-618, -438, -243, -66]}, "seebeck_coefficient_by_axis_microvolt_per_K": {"a": {"300 K": [-502, -306, -130, -79], "600 K": [-640, -444, -260, -141], "900 K": [-706, -545, -353, -189]}, "b": {"300 K": [-506, -311, -140, -106], "600 K": [-668, -472, -290, -172], "900 K": [-704, -578, -385, -217]}, "c": {"300 K": [-504, -309, -137, null], "600 K": [-640, -443, -258, -126], "900 K": [-686, -533, -339, null]}}, "conductivity_over_relaxation_time_1e18_per_ohm_m_s": {"300 K": [0.025, 0.25, 2.4, 13], "600 K": [0.017, 0.17, 1.6, 11], "900 K": [0.013, 0.11, 1.0, 8.4]}, "conductivity_over_relaxation_time_by_axis_1e18_per_ohm_m_s": {"a": {"300 K": [0.028, 0.27, 2.5, 13], "600 K": [0.018, 0.18, 1.6, 10], "900 K": [0.013, 0.11, 1.0, 8.2]}, "b": {"300 K": [0.021, 0.21, 2.0, 13], "600 K": [0.016, 0.16, 1.5, 11], "900 K": [0.014, 0.11, 1.1, 9.4]}, "c": {"300 K": [0.026, 0.26, 2.5, 14], "600 K": [0.018, 0.18, 1.6, 10], "900 K": [0.013, 0.1, 1.0, null]}}, "undoped_seebeck_coefficient_microvolt_per_K": {"600 K": -884, "900 K": -614}, "undoped_seebeck_coefficient_with_scattering_by_density_of_states_microvolt_per_K": {"600 K": -1023, "900 K": -684}, "undoped_seebeck_coefficient_by_axis_microvolt_per_K": {"a": {"600 K": -976, "900 K": -680}, "b": {"600 K": -740, "900 K": -545}, "c": {"600 K": -935, "900 K": -629}}, "undoped_conductivity_over_relaxation_time_1e18_per_ohm_m_s": {"600 K": 7.4e-05, "900 K": 0.006}, "undoped_conductivity_over_relaxation_time_by_axis_1e18_per_ohm_m_s": {"a": {"600 K": 7.4e-05, "900 K": 0.0058}, "b": {"600 K": 7.4e-05, "900 K": 0.0066}, "c": {"600 K": 7.5e-05, "900 K": 0.0057}}, "undoped_carriers_of_each_sign_per_cm3": {"600 K": 3900000000000000.0, "900 K": 4.9e+17}, "fermi_level_above_the_conduction_band_bottom_eV": {"300 K": [-0.09, -0.02, 0.06, 0.19], "600 K": [-0.25, -0.13, 0.0, 0.15], "900 K": [-0.45, -0.29, -0.1, 0.09]}, "conductivity_mass_in_electron_masses": {"300 K": [1.1, 1.1, 1.2, 2.1], "600 K": [1.6, 1.7, 1.8, 2.7], "900 K": [2.6, 2.6, 2.7, 3.4]}, "seebeck_mass_in_electron_masses": {"300 K": [1.1, 1.1, 1.1, 3.1], "600 K": [1.7, 1.7, 1.8, 3.0], "900 K": [2.4, 2.5, 2.5, 3.0]}, "highest_power_factor_over_relaxation_time_1e10_W_per_m_K2_s": {"300 K": 10, "600 K": 23, "900 K": 31}, "doping_at_that_power_factor_per_cm3": {"300 K": 1e+21, "600 K": 1e+21, "900 K": 1e+21}, "seebeck_coefficient_at_that_power_factor_microvolt_per_K": {"300 K": -87, "600 K": -147, "900 K": -194}, "with_a_coefficient_of_at_least_100_microvolt_per_K": {"highest_power_factor_over_relaxation_time_1e10_W_per_m_K2_s": {"300 K": 4.6}, "doping_at_that_power_factor_per_cm3": {"300 K": 2e+20}, "seebeck_coefficient_at_that_power_factor_microvolt_per_K": {"300 K": -101}}, "gap_of_these_bands_eV": 1.23}, "structure": {"cell": {"a": 9.027, "b": 3.116, "c": 10.775}, "sites": [["Ca", "4c", 0.2348, 0.25, 0.161], ["Rh", "4c", 0.0529, 0.25, 0.3838], ["Rh", "4c", 0.0911, 0.25, 0.9019], ["O", "4c", 0.0878, 0.25, 0.5733], ["O", "4c", 0.307, 0.25, 0.8323], ["O", "4c", 0.3818, 0.25, 0.5275], ["O", "4c", 0.4597, 0.25, 0.2888]], "relaxed_in": "r²SCAN", "starting_structure": "a measured one from the Crystallography Open Database"}, "ground_state": {"method": "r²SCAN", "program": "dft", "energy_above_hull_meV_per_atom": 0, "magnetic_order": "none"}, "notes_on_the_results": {"notes": ["The undoped crystal's own electrons and holes change the coefficient by 10 μV/K or more up to 10¹⁸ per cm³ at 900 K, and the second set's often at heavier doping and lower temperature too. Those values hang on the gap, and on giving electrons and holes the same relaxation time. r²SCAN usually makes a gap too narrow. HSE06 gives these bands a gap of 2.76 eV.", "The bands have a gap of 1.23 eV, against a gap of 1.22 eV without spin–orbit coupling.", "Within 0.3 eV of their bottom, the conduction bands have minima at Γ (one valley), at the zone-boundary point k = (0, 0.5, 0.5) (one valley, shared by 2 bands, 0.21 eV higher) and at the zone-boundary point k = (0.5, 0.5, 0.5) (one valley, shared by 2 bands, 0.28 eV higher). Here k is in the reciprocal axes of the conventional cell. Valleys with a barrier of under 15 meV between them count as one. Where two bands cross, the interpolation can make the crossing look like a valley.", "The sums count the calculated bands' states within 1.2 eV of the band edges, with BoltzTraP2's limit on the Fermi function's argument (fd._FD_XMAX) set to 60. For the second set, our script finds the mean squared velocity at each energy in bins of 0.005 meV, on up to eight randomly shifted k-meshes.", "BoltzTraP2 interpolated the bands from 202 k-points that symmetry leaves distinct, and misses further points near the edges by about 2 meV. The crystal's lattice planes lie up to 10.8 Å apart, so each k-point near a band edge was put on a line of 12 across the zone, at right angles to those planes. As a check, the sums were repeated with lines of half as many, and with a Fourier series that is smoother from one line to the next, each time with other random shifts. That changes the given tables of Seebeck coefficients and conductivities by 5% or less, with a coefficient's size taken as at least 86 μV/K and at most 500. Any that it changes by over 5%, or doesn't give, is null, as is an axis's coefficient wherever its conductivity is. So is any mass or power factor that rests on one, or itself changes by over 10%, or whose best doping isn't settled.", "The undoped values hang on the gap, and the coefficient above all on the assumption that electrons and holes have the same relaxation time. At 600 K they hold only for a perfect crystal, since a real one's defects can outnumber so few carriers. At 300 K so few carriers cross the gap that they aren't given.", "The highest power factor is sought among the dopings of 10¹⁷ to 10²¹ per cm³ that give the coefficient the carriers' own sign, and leave the Fermi level within 0.5 eV of the gap. At 300, 600 and 900 K it is still rising at one of those limits. At 300 K its coefficient is under 100 μV/K in size, so the carriers' own conduction of heat would leave a poor thermoelectric."]}, "run_times": {"this_property": ["r²SCAN+SOC single point with band energies, 3 runs (28 atoms, 40 k-points): from 22 s (bands at 4 k-points) to 3.3 min (bands at 67 k-points) on 16 vCPUs (Intel Xeon), summing to 4.4 min.", "r²SCAN+SOC single point with band energies (28 atoms, 40 k-points, bands at 135 k-points): 4.4 min on 16 vCPUs (Intel Xeon).", "BoltzTraP2, band interpolation and Boltzmann transport, 3 runs (28 atoms, 27 bands): from 20 s to 24 s (both of those: 202 irreducible k-points) on 4 vCPUs (AMD EPYC), summing to 66 s.", "BoltzTraP2, band interpolation and search for valleys (28 atoms, 27 bands, 73 irreducible k-points): 2 s on 4 vCPUs (AMD EPYC).", "Together these used 2.4 vCPU-hours."]}}